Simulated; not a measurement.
{"formula": "CrNi6Ir", "space_group": "I4/mmm", "property": "optical response and colour of a metal", "method": {"name": "r²SCAN", "program": "dft", "known_error": "In our tests on 21 metals, its reflectance near 633 nm missed the measured one by 4 percentage points in the median, but by 19 to 28 in copper, TiN and AuAl₂, and in an earlier test by 38 in VN."}, "notes": ["The spectrum is that of independent particles, without local fields or spin–orbit coupling. The free electrons' damping isn't calculated, but taken as 0.1 eV. The transitions between bands are smeared by 0.1 eV, and their lifetimes, which would smooth peaks and dips, are left out.", "A reflectance is a flat surface's at normal incidence, and the colour is that of its mirror reflection in daylight. They and ε are means over polarisations. The film is free-standing and has that mean ε, and the sunlight is AM1.5G. The sphere is far smaller than the wavelength, and a value for a range is a mean over photon energy.", "These are the figures of the magnetic order that is given, and can change much with that order. The plasma energy and colour can be far off if the moments are false.", "The lowest plasmon is taken as the first energy at which ε₁ rises through zero with an ε₂ under 2, or under 5 if that zero is sharp.", "The remaining notes are on the crystal's structure and ground state.", "r²SCAN puts the magnetic metals Cr, Fe and Co too low in energy beside many of their compounds, so one that has been made can seem unstable, most of all where that element is among its competing phases.", "r²SCAN can give a metal moments that are too large, or that the real one lacks, and can choose the wrong order."], "structure": {"cell": {"a": 3.582, "c": 14.082}, "sites": [["Cr", "2a", 0, 0, 0], ["Ni", "4e", 0, 0, 0.2496], ["Ni", "8g", 0, 0.5, 0.1303], ["Ir", "2b", 0, 0, 0.5]], "relaxed_in": "r²SCAN", "starting_structure": "a calculated one from the Alexandria database"}, "values": {"unscreened_plasma_energy_of_free_electrons_eV": 4.47, "least_unscreened_plasma_energy_over_polarisations_eV": 4.27, "polarisation_of_plasmon_and_onset": "none, as they are those of the mean ε", "lowest_plasmon_eV": null, "interband_onset_eV": null, "reflectance_percent": {"450 nm": 69, "550 nm": 67, "633 nm": 68, "650 nm": 69}, "permittivity_at_633_nm": {"ε1": -13, "ε2": 30}, "interband_ε2": {"0.5 eV": 131, "0.75 eV": 79, "1 eV": 55, "1.25 eV": 50, "1.5 eV": 39, "2 eV": 30, "3 eV": 15, "5 eV": 5.7}, "plasmonic_quality_−ε1/ε2_at_633_nm": 0.41, "colour_CIELAB": {"L*": 86, "a*": 1, "b*": -1, "C*": 1}, "sunlight_absorbed_by_an_opaque_piece_percent": 29, "daylight_through_a_10_nm_film_percent": 14, "width_of_hyperbolic_range_eV": 0.0, "absorption_of_a_small_sphere_in_water_um2_per_um3": {"400 to 700 nm": 10, "700 to 1350 nm": 3.0}, "mean_interband_ε2_from_800_to_2500_nm": 64}, "ground_state": {"method": "r²SCAN", "program": "dft", "energy_above_hull_meV_per_atom": 57, "magnetic_order": "ferrimagnetic"}, "notes_on_the_results": {"notes": ["The free electrons' plasma energy is 4.47 eV (4.6 across c and 4.3 along c). The mean ε₁ first rises through zero at 10.52 eV, but with an ε₂ of 2.3 that is too damped to count as a plasmon. With such a loss a zero counts only if its width is under a fifth of its energy, and this one's width is 9.55 eV. The mean ε has no plasmon up to 24 eV.", "The mean ε₂ of the transitions between bands is already over 1 at 0.3 eV, the lowest energy that is looked at, so no onset is given.", "At 633 nm, depending on the polarisation, it reflects 67% across c and 71% along c, a contrast of 4 points.", "The absorption of a small sphere of it in water has no strong, clear peak between 0.5 and 5 eV, but rises to 92 μm² per μm³ by 5 eV. The sphere's plasmon needs ε₁ near −3.5 and a small ε₂."]}, "run_times": {"this_property": ["r²SCAN single point with independent-particle optics (8 atoms, 1,125 k-points, 143 bands, k·p interpolation between the k-points, spin-polarised): 4.7 min on 4 vCPUs (Intel Xeon)."]}}